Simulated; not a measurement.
{"material": "amorphous Ge₂₂S₆₅Se₁₃", "nominal_atomic_percent": {"Ge": 22.0, "S": 65.0, "Se": 13.0}, "how_its_cells_were_made": "A learned potential (a NEP) cooled 6 melts of about 100 atoms (starting temperature 1200 K) at 0.7 K/ps, under 0.3 GPa, and another, PET-MAD, annealed them. VASP, in r²SCAN+rVV10 without spin, then relaxed each glass's atoms and volume at 0 K. The melts were cooled under a load, which was chosen to bring six trial glasses near their measured densities. So fast a quench leaves more disorder than a real glass has, and the composition may really crystallise or unmix.", "cell": "Number 1 of 6. One cell's values scatter about the glass's.", "atoms_in_the_cell": {"Ge": 22, "S": 65, "Se": 13}, "structure": {"method": "A learned potential's quench, last relaxed in r²SCAN+rVV10 by our DFT code.", "cubic_cell_side_angstrom": 14.212, "positions_angstrom": {"Ge": [[13.96, 1.13, 0.43], [4.26, 11.85, 12.12], [6.56, 9.66, 10.67], [11.47, 5.69, 4.13], [7.04, 1.8, 1.25], [5.74, 0.47, 6.66], [4.83, 0.27, 0.14], [8.13, 11.44, 4.01], [1.4, 2.34, 12.21], [9.41, 2.85, 2.61], [13.46, 9.96, 8.7], [11.83, 3.2, 6.47], [4.88, 11.86, 8.6], [9.05, 7.96, 4.73], [10.23, 3.86, 9.26], [0.4, 13.6, 5.45], [1.86, 11.33, 6.74], [11.78, 11.39, 11.46], [3.01, 1.75, 5.11], [11.67, 0.86, 12.15], [6.91, 6.75, 10.74], [4.32, 3.74, 7.19]], "S": [[8.61, 13.47, 4.84], [7.37, 6.63, 5.49], [6.24, 2.64, 6.91], [11.25, 1.77, 3.24], [4.17, 4.94, 9.11], [9.57, 1.4, 11.59], [5.08, 8.02, 10.39], [2.61, 2.32, 7.21], [12.21, 2.22, 13.84], [11.78, 13.02, 13.01], [11.38, 8.0, 12.65], [8.86, 2.82, 0.46], [9.41, 2.03, 8.33], [13.23, 13.81, 1.97], [1.25, 9.49, 7.82], [13.87, 3.04, 10.94], [0.97, 11.58, 4.69], [11.2, 12.38, 8.33], [12.99, 4.23, 4.87], [4.98, 14.08, 8.68], [12.41, 14.01, 5.63], [4.45, 0.05, 4.91], [10.57, 9.77, 2.38], [5.96, 11.36, 3.51], [4.72, 8.19, 4.36], [10.96, 7.2, 5.68], [10.14, 11.65, 9.94], [2.46, 4.14, 9.88], [12.38, 6.61, 2.3], [7.43, 2.18, 3.4], [11.2, 9.97, 13.14], [3.16, 2.36, 10.82], [13.78, 11.31, 10.46], [8.4, 8.41, 10.79], [12.24, 4.31, 8.37], [11.25, 14.2, 2.13], [0.57, 7.88, 11.93], [6.89, 13.85, 0.74], [1.02, 0.31, 12.98], [4.46, 14.08, 12.2], [9.18, 11.23, 2.02], [12.74, 1.23, 7.08], [2.66, 11.15, 13.53], [3.26, 13.61, 1.48], [9.46, 4.79, 3.71], [1.1, 1.12, 4.2], [3.71, 11.65, 1.02], [5.93, 7.98, 6.02], [7.27, 5.3, 9.06], [9.23, 5.76, 8.64], [6.22, 7.28, 13.81], [13.03, 1.27, 10.39], [6.82, 5.66, 12.7], [3.87, 5.02, 5.41], [5.07, 2.47, 0.45], [1.56, 3.89, 13.82], [7.65, 13.47, 6.66], [11.9, 10.75, 7.29], [12.59, 7.98, 9.23], [6.88, 10.95, 8.89], [3.4, 11.23, 10.16], [3.15, 6.68, 1.09], [8.87, 10.02, 5.56], [0.06, 5.84, 2.46], [3.91, 3.51, 4.0]], "Se": [[1.24, 13.4, 7.66], [9.92, 3.59, 11.59], [5.91, 9.25, 2.85], [4.0, 7.34, 13.43], [9.4, 7.89, 2.36], [1.29, 7.2, 3.69], [9.47, 2.94, 6.29], [1.24, 2.68, 1.45], [13.29, 7.19, 13.42], [2.25, 8.54, 2.06], [6.34, 10.89, 12.68], [4.19, 10.93, 6.56], [0.13, 6.87, 10.04]]}}, "density": {"method": "The volume that VASP's r²SCAN+rVV10 gave after the learned potential's quench.", "known_error": "It was about 4% under the measured density in 32 chalcogenide glasses and films.", "g_per_cm3": 2.72}, "thermal_conductivity": {"method": "Calculated by the harmonic theory of Allen and Feldman, in r²SCAN+rVV10 without spin, by our plane-wave PAW DFT code. That relaxed the cell's atoms again at its volume, to 0.003 eV/Å, and found its force constants by perturbation theory, at 300 eV and Γ. They were interpolated to 4×4×4 wavevectors, with the long-ranged forces of the Born charges. A mode's diffusivity sums its couplings to the others by the heat flux, and we gave that sum's delta function a Gaussian's standard deviation of 0.59 meV, which is four spacings of the lower half of the modes. The modes have Bose–Einstein statistics, and the structure is frozen at every temperature. Anharmonicity, the long free paths of sound waves, any electrons' heat and a film's interfaces are left out.", "known_error": "It usually reads low, and it failed its check on changes. For about 35 chalcogenide glasses and films at room temperature, it gave a median of about 0.75 of the measured value, and 0.6 to 1.15 for eight in ten. Most bulk selenides read about 0.7, as did Ge₂Sb₂Te₅, the best-measured film, while one laboratory's films and two Te-rich glasses mostly read high. It followed the changes among bulk Ge–Ga–Se glasses, but among like tellurides it did worse than assuming none. Other temperatures are unchecked, and many such glasses soften or crystallise below 600 K.", "at_300_k_w_per_m_k": 0.139, "along_x_y_and_z_at_300_k_w_per_m_k": [0.14, 0.134, 0.142], "by_temperature_w_per_m_k": {"100 K": 0.116, "150 K": 0.127, "200 K": 0.133, "250 K": 0.137, "300 K": 0.139, "400 K": 0.141, "500 K": 0.142, "600 K": 0.143}}, "dielectric_response": {"method": "Perturbation theory in r²SCAN+rVV10 by our DFT code, on one shifted k-point, with the ions' part from the harmonic modes at Γ. One soft mode can dominate that part in a cell.", "known_error": "These weren't checked against measurements, and defect levels in a quenched cell's gap can inflate them. In 99 chalcogenide cells the electronic constant was a median 6% above that of a method in VASP, and the static one 9%.", "electronic_dielectric_constant": 4.56, "static_dielectric_constant": 5.62, "mean_born_charges_e": {"Ge": 2.4, "S": -0.77, "Se": -0.2}}, "run_times": ["r²SCAN+rVV10 relaxation, perturbation theory with a field and Allen–Feldman sums in our DFT code (100 atoms): 576 s on 16 vCPUs (AMD EPYC)."]}